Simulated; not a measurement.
{"formula": "BaP3", "space_group": "C2/m", "property": "spin–orbit splittings at the band edges", "method": {"name": "r²SCAN with spin–orbit coupling", "program": "dft", "known_error": "In our tests on 11 semiconductors with no atom heavier than tellurium, r²SCAN's split-off energies were typically 5% under the measured ones (in Carrier and Wei, arXiv:cond-mat/0403409), while its gaps are usually too narrow, and its spin splittings have had only one test against measurement (Sakano et al., arXiv:1205.3005)."}, "notes": ["The bands, and so the gap, were made self-consistent with spin–orbit coupling, with no atom moved.", "The crystal has an inversion, which with time reversal keeps every level twofold, so no band's spins are split.", "Coordinates of k are in the reciprocal axes of the conventional cell.", "The remaining notes are on the crystal's structure and ground state.", "A crystal with this formula and space group has been made, but this one began from another, predicted structure, and needn't have the same arrangement of atoms."], "caution": "The crystal's structure or ground state is in some doubt; see the notes after the results.", "values": {"r²SCAN_gap_without_the_coupling_eV": 0.57, "r²SCAN_gap_with_the_coupling_eV": 0.57, "valence_top_at": "zone-boundary point k = (0, 0, 0.5)", "conduction_bottom_at": "Γ", "valence_spin_splitting_meV": 0, "valence_spin_splitting_coefficient_α_eV_Å": 0, "conduction_spin_splitting_meV": 0, "conduction_spin_splitting_coefficient_α_eV_Å": 0}, "structure": {"cell": {"a": 12.009, "b": 7.548, "c": 8.969, "beta": 102.49}, "sites": [["Ba", "4i", 0.0421, 0, 0.2432], ["Ba", "4i", 0.2888, 0, 0.7233], ["P", "4i", 0.3335, 0, 0.3405], ["P", "4i", 0.4082, 0, 0.1311], ["P", "8j", 0.093, 0.2687, 0.5267], ["P", "8j", 0.1547, 0.2492, 0.9811]], "relaxed_in": "r²SCAN", "starting_structure": "a guess, made by putting other elements into another crystal's structure, and relaxing or resizing it with learned potentials"}, "ground_state": {"method": "r²SCAN", "program": "dft", "energy_above_hull_meV_per_atom": 11, "magnetic_order": "none"}, "notes_on_the_results": {"notes": ["Without the coupling, neither edge is a threefold level that lies clear of the other bands, so no split-off energy is given.", "The remaining notes are on the crystal's structure and ground state.", "The crystal lies 11 meV per atom above another structure of this formula, one from the Materials Project in space group C2/m too but with its atoms arranged differently.", "At its size, the gap in r²SCAN is typically 20 to 40% too narrow, by our tests, and can be under half the real one."]}, "run_times": {"this_property": ["r²SCAN+SOC single point with band energies (16 atoms, 36 k-points, with a search for the band edges over many further k-points): 21 s on 16 vCPUs (AMD EPYC)."]}}